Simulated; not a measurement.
{"formula": "GeSbTe3", "space_group": "R-3", "property": "band gap under pressure", "method": {"name": "r²SCAN+rVV10, from cells of slightly less and more volume with the shape and atoms relaxed, at 0 K", "program": "dft", "known_error": "In our tests of r²SCAN on nine mostly stiff crystals without moments, the gap's dE/d ln V was on average 1.0 eV from the measured one and its dE/dP 7 meV per GPa, though a soft crystal's error per GPa can be many times that."}, "notes": ["Its molecules, chains or layers are only weakly bound to one another, so the modulus, and any slope per GPa, is rough.", "The remaining notes are on the crystal's structure and ground state.", "The ground state's two gaps alone don't show whether spin–orbit coupling has inverted the bands.", "Without spin–orbit coupling, a narrow gap in r²SCAN+rVV10 of a compound of Sb, Te, Hg or Tl can be too wide as well as too narrow.", "With spin–orbit coupling a gap in r²SCAN+rVV10 is usually too narrow, unless the bands are inverted, so it needn't be nearer the real one than the gap without."], "caution": "Some of these results are doubtful; see the notes after them.", "values": {"gap_slope_with_pressure_meV_per_GPa": -87.7, "gap_slope_with_log_volume_eV": 1.94, "least_direct_gap_slope_with_log_volume_eV": 3.04, "hydrostatic_bulk_modulus_GPa": 22.2}, "structure": {"cell": {"a": 7.269, "c": 21.449}, "sites": [["Ge", "6c", 0, 0, 0.056], ["Sb", "6c", 0, 0, 0.3337], ["Te", "18f", 0.0024, 0.3421, 0.9079]], "relaxed_in": "r²SCAN+rVV10", "starting_structure": "a guess, made by putting other elements into another crystal's structure, and relaxing or resizing it with learned potentials"}, "ground_state": {"method": "r²SCAN+rVV10", "program": "dft", "energy_above_hull_meV_per_atom": 0, "band_gap_eV": 0.35, "band_gap_with_spin_orbit_eV": 0.2, "magnetic_order": "none"}, "notes_on_the_results": {"notes": ["With 1% less and more volume (steps of 0.01 in ln V), and the shape and atoms relaxed, the pressure changes by +0.23 and −0.21 GPa, which is a bulk modulus of 22.2 GPa. Each 1% of volume changes a by 0.16% and c by 0.69%.", "The r²SCAN+rVV10 gap changes by −19 meV when squeezed and by +20 meV when stretched, so dE/d ln V is 1.94 eV and dE/dP is −87.7 meV per GPa.", "The least direct gap changes by −31 meV when squeezed and by +30 meV when stretched, so its dE/d ln V is 3.04 eV and its dE/dP is −137.3 meV per GPa.", "Spin–orbit coupling may invert the bands, and these values, which leave it out, could then be far off.", "The remaining notes are on the crystal's structure and ground state.", "An estimate puts this formula's other structure higher. It rests on a stored DFT result in the DFT code's r²SCAN+D4, shifted by a fit to the scale of the DFT code's r²SCAN+rVV10. Only the shift depends on a structure that a learned potential relaxed."]}, "run_times": {"this_property": ["r²SCAN+rVV10 relaxation in a fixed cell, 5 runs (10 atoms, 5×5×5 k-mesh): from 20 s (1 step) to 43 s (4 steps) on 16 vCPUs, summing to 2.7 min.", "r²SCAN+rVV10 single point with band energies, 3 runs (10 atoms, 81 k-points, bands at 17 k-points): 19 to 20 s each on 4 vCPUs (AMD EPYC), summing to 59 s.", "Together these used 48 vCPU-minutes."]}}